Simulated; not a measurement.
{"formula": "PbTe3", "space_group": "I4/mmm", "property": "electric field gradients and quadrupole couplings", "method": {"name": "r²SCAN+rVV10", "program": "dft", "known_error": "In our tests on 74 crystals, 83 quadrupole couplings of various elements lay typically 10% from the measured ones, and within 25% four times in five, though small ones can be far off."}, "notes": ["The gradients are for atoms at rest. Vzz is the tensor's principal value of largest size. A site's number counts its element's sites in the structure's order.", "Spin–orbit coupling is left out, which can move the gradients at and beside Pb and Te. In our tests it moved some heavy elements' by next to nothing, and Bi's in Bi₂Se₃ by over half.", "We haven't compared a gradient at Pb with measurement, so the known error doesn't cover it."], "caution": "Some of these results are doubtful; see the notes after them.", "structure": {"cell": {"a": 4.538, "c": 12.789}, "sites": [["Pb", "2a", 0, 0, 0], ["Te", "2b", 0, 0, 0.5], ["Te", "4e", 0, 0, 0.2491]], "relaxed_in": "r²SCAN+rVV10", "starting_structure": "a calculated one from the Alexandria database"}, "values": {"sites": {"Pb": {"Vzz_1e21_V_per_m2": -20.2, "asymmetry": 0.0, "Vzz_axis": "along c (towards a neighbouring Te)"}, "Te1": {"Vzz_1e21_V_per_m2": 44.0, "asymmetry": 0.0}, "Te2": {"Vzz_1e21_V_per_m2": -11.0, "asymmetry": 0.0}}}, "ground_state": {"method": "r²SCAN+rVV10", "program": "dft", "energy_above_hull_meV_per_atom": 101, "magnetic_order": "none"}, "notes_on_the_results": {"notes": ["By Löwdin's projections, Pb's p orbital along the axis of Vzz holds 0.72 electrons, and the two across it 0.62 each on average. These counts move charge from anions to cations, so they compare only between sites with like neighbours, and to about 0.03 electron. In our tests an imbalance of under 0.2 electron followed the gradient poorly.", "At Te1 and Te2, a coarser mesh of k-points may change the gradient by up to a quarter, or by 0.04 × 10²¹ V/m² where it is small.", "The remaining notes are on the crystal's structure and ground state.", "The crystal's relaxation began in space group Immm with 4 atoms in the primitive cell, and ended within 0.03 Å of the higher symmetry of space group I4/mmm.", "Another structure of this formula, one from Alexandria in space group P4/mmm, lies 38 meV per atom below the crystal."]}, "run_times": {"this_property": ["r²SCAN+rVV10 single point with electric field gradients, 2 runs (4 atoms): 7 s (3,087 k-points) and 11 s (7,776 k-points) on 16 vCPUs (AMD EPYC).", "r²SCAN+rVV10 single point (4 atoms, 1,728 k-points): 23 s on 4 vCPUs (AMD EPYC).", "Together these used 6.3 vCPU-minutes."]}}